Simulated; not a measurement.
{"material": "amorphous N₄₀Si₃₀B₁₅H₁₅ at 2.541 g/cm³", "nominal_atomic_percent": {"B": 15.0, "H": 15.0, "N": 40.0, "Si": 30.0}, "how_its_cells_were_made": "Learned potentials (NEPs) cooled 6 melts of about 113 atoms (starting temperature 3700 to 4000 K) at 8 to 8.8 K/ps, at the stated density. Of several coolings of each, the amorphous one of lowest energy was annealed by the learned potential PET-MAD. The amorphous ones were 6 from the NEP fitted to PBEsol. VASP, in r²SCAN+rVV10 without spin, then relaxed each glass's atoms at 0 K. Springs hindered gas molecules from forming while it was hot. The density is an input. So fast a quench leaves far more dangling bonds than a real film has, and the composition may really crystallise or unmix.", "cell": "Number 5 of 6. One cell's values scatter about the glass's.", "atoms_in_the_cell": {"B": 17, "H": 17, "N": 44, "Si": 34}, "structure": {"method": "A learned potential's quench, last relaxed in r²SCAN+rVV10 by our DFT code.", "cubic_cell_side_angstrom": 10.501, "positions_angstrom": {"B": [[4.48, 2.0, 9.92], [3.09, 8.98, 6.11], [5.93, 1.23, 7.91], [1.69, 9.21, 8.23], [2.1, 7.07, 10.34], [8.34, 0.58, 8.66], [7.86, 2.04, 3.44], [9.48, 6.64, 3.35], [2.51, 7.08, 4.35], [1.73, 4.82, 0.07], [6.98, 6.19, 5.59], [7.55, 4.23, 7.17], [2.85, 5.48, 8.67], [10.21, 7.69, 8.18], [8.07, 6.52, 8.1], [9.97, 3.73, 8.08], [5.47, 3.6, 1.33]], "H": [[10.28, 5.85, 7.21], [9.79, 4.43, 5.15], [9.37, 2.67, 8.12], [4.65, 9.65, 0.27], [5.49, 9.83, 2.31], [6.66, 0.32, 0.49], [3.55, 3.76, 5.59], [6.95, 8.42, 0.71], [9.82, 8.14, 5.86], [1.45, 4.14, 3.83], [2.15, 8.12, 0.38], [3.66, 8.37, 1.96], [1.13, 3.88, 5.78], [5.66, 3.24, 4.53], [10.03, 1.39, 1.62], [9.31, 6.15, 4.44], [9.89, 4.19, 6.98]], "N": [[7.64, 5.68, 6.88], [1.06, 6.13, 0.05], [2.25, 4.35, 9.27], [2.73, 6.34, 3.12], [1.32, 6.75, 5.1], [1.94, 4.19, 1.33], [7.18, 4.14, 8.69], [3.69, 10.28, 6.37], [5.5, 2.89, 0.03], [9.14, 0.19, 9.85], [9.62, 8.07, 0.68], [2.35, 10.37, 8.75], [8.17, 9.88, 2.39], [7.22, 5.25, 4.46], [8.8, 7.83, 8.11], [5.51, 6.52, 5.74], [1.06, 10.19, 0.62], [5.43, 6.95, 3.11], [2.22, 2.21, 7.39], [3.42, 8.1, 4.91], [6.12, 0.98, 6.49], [4.66, 1.42, 8.57], [0.49, 8.73, 8.83], [0.37, 6.54, 7.66], [6.63, 1.65, 2.77], [3.25, 1.76, 0.13], [4.37, 3.22, 2.24], [8.29, 1.17, 4.56], [8.56, 3.27, 3.14], [3.24, 6.57, 9.6], [8.31, 2.66, 0.37], [10.49, 5.92, 2.51], [8.63, 0.23, 7.28], [0.72, 2.05, 9.92], [7.77, 3.19, 6.18], [8.14, 6.88, 2.58], [8.99, 5.15, 0.44], [4.26, 1.05, 4.15], [3.09, 5.84, 7.25], [2.16, 8.49, 7.06], [2.03, 1.61, 2.56], [6.56, 4.54, 1.74], [7.11, 1.37, 8.77], [5.92, 9.21, 4.87]], "Si": [[1.76, 6.84, 6.75], [7.78, 1.43, 6.18], [6.66, 0.15, 1.96], [10.12, 6.37, 0.92], [5.08, 7.74, 4.62], [3.25, 0.85, 7.69], [0.99, 0.3, 2.19], [6.24, 5.73, 8.82], [5.52, 8.54, 10.32], [0.03, 7.83, 4.59], [2.29, 2.98, 5.83], [8.88, 4.95, 9.2], [8.29, 8.31, 1.71], [1.21, 3.11, 8.57], [8.43, 4.08, 4.73], [1.9, 0.8, 10.1], [8.21, 3.98, 1.5], [7.01, 2.74, 9.74], [1.5, 5.15, 2.77], [5.08, 0.13, 5.4], [2.88, 2.73, 1.54], [4.7, 6.38, 0.03], [4.02, 6.94, 2.15], [5.19, 2.33, 3.48], [7.58, 8.46, 5.14], [8.83, 10.09, 4.04], [9.69, 1.65, 0.12], [7.99, 9.08, 7.22], [0.74, 10.0, 4.25], [2.49, 1.27, 4.25], [6.75, 5.87, 2.95], [5.93, 8.31, 8.14], [10.26, 9.38, 10.22], [4.74, 6.4, 7.23]]}}, "density": {"method": "It's an input.", "g_per_cm3": 2.54}, "pressure": {"method": "The static pressure at that density, in r²SCAN+rVV10 by our DFT code.", "known_error": "It was within 1.5 GPa of VASP's in 19 films. It depends on the quench, and isn't a prediction of a deposited film's stress.", "gpa": 2.3}, "thermal_conductivity": {"method": "Calculated by the harmonic theory of Allen and Feldman, in r²SCAN+rVV10 without spin, by our plane-wave PAW DFT code. That relaxed the cell's atoms again at its volume, to 0.003 eV/Å, and found its force constants by perturbation theory, at 500 eV and the k-point (¼, ¼, ¼). They were interpolated to 4×4×4 wavevectors, with the long-ranged forces of the Born charges. A mode's diffusivity sums its couplings to the others by the heat flux, and we gave that sum's delta function a Gaussian's standard deviation of 1.9 meV, which is four spacings of the lower half of the modes. The modes have Bose–Einstein statistics, and the structure is frozen at every temperature. Anharmonicity, the long free paths of sound waves, any electrons' heat and a film's interfaces are left out.", "known_error": "It failed its check, and can read far too low. For 17 films of silicon nitride, silicon and carbon at room temperature, it gave a median 0.7 of the measured value, and 0.4 to 1.0 for eight in ten. It told them apart no better than one constant does. Hydrogenated silicon came out at a third of the measured value, and a bulk diamond-like carbon at under a tenth. Three carbon films read 0.8 to 1.5 at room temperature, and 0.4 to 0.9 at 100 K.", "cautions": ["Some of these results are doubtful; see the notes after them."], "at_300_k_w_per_m_k": 1.04, "along_x_y_and_z_at_300_k_w_per_m_k": [1.01, 0.941, 1.16], "by_temperature_w_per_m_k": {"100 K": 0.406, "150 K": 0.635, "200 K": 0.809, "250 K": 0.94, "300 K": 1.04, "400 K": 1.17, "500 K": 1.25, "600 K": 1.31}, "notes_on_the_results": {"cautions": ["In this cell, halving or doubling the Gaussian changes the value at 100 K by 15%."]}}, "dielectric_response": {"method": "Perturbation theory in r²SCAN+rVV10 by our DFT code, on a shifted 2×2×2 mesh, with the ions' part from the harmonic modes at Γ. One soft mode can dominate that part in a cell.", "known_error": "These weren't checked against measurements, and defect levels in a quenched cell's gap can inflate them. In 16 cells the electronic constant was a median 7% above that of a method in VASP, and the static one 11%.", "electronic_dielectric_constant": 5.33, "static_dielectric_constant": 9.32, "mean_born_charges_e": {"B": 1.83, "H": -0.46, "N": -2.55, "Si": 2.61}}, "run_times": ["r²SCAN+rVV10 relaxation, perturbation theory with a field and Allen–Feldman sums in our DFT code (112 atoms): 607 s on 16 vCPUs (AMD EPYC)."]}